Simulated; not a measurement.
{"case": "La in place of Ti at the interface of TiSi(101) on Si(001)", "method": "The results below are calculated by density functional theory, and not measured. Each follows the name of its functional. The learned potential PET-MAD relaxed 159 starting structures. From its lowest, undistorted sites and displacements of the best, r²SCAN in our DFT code (PAW, 500 eV, Gaussian smearing of 0.1 eV) relaxed 15 to 0.02 eV/Å on a shifted 3×3 k-mesh, and gave the listed sites' values on 6×6. The slab has a dipole correction. Its two ends are held, at the distance that PET-MAD's relaxation or else the clean cell gave, unless r²SCAN's stress across it was over 0.3 GPa and so reset that. HSE06, also in our DFT code, ran on the whole cell at r²SCAN's structures. Its value is its difference from r²SCAN on 4×4, added to r²SCAN's. Taking that on 3×3 instead moves the energies and shifts that are given by up to 0.02 eV. For 3 of HSE06's sites our DFT code warned that a state with a gap or unpaired electrons might lie lower, which wasn't pursued. Band edges are the bulk crystal's in the same functional, placed in the cell by the potential at its atoms. For the lower density, only each region's lowest site, and any undistorted rival of a distorted one, were relaxed again by r²SCAN in a wider cell, with spin where they had it and values on 3×3. The meshes leave a change of under about 0.03 eV between the densities unresolved. A site has spin only where a moment is given. Nothing has spin–orbit coupling.", "check_against_measurements": "This method failed its check against measurements: r²SCAN missed 14 segregation and partition energies at silicides and germanides by 0.46 eV (root mean square), against 0.28 eV for guessing zero, though nearly all of those rest on one study each and about half weren't at equilibrium. Its shifts at the lowest site missed 22 measured changes in the effective barrier, mostly at unknown densities of dopant, by 0.26 eV, against 0.29 eV for guessing no change, and had the right sign for only 11 of the 15 that were 0.1 eV or more. No measurement tested the segregation energy from the semiconductor's interior, which site is lowest, the barriers themselves, or any value in HSE06 or at the lower density.", "numerical_checks": "In 24 cases at contacts, r²SCAN single points in VASP came within 0.08 eV of our DFT code's for one segregation energy each and any shift, and a finer k-mesh moved those by up to 0.04 eV. A longer search found no lower site for that energy but for a form of Se in Si that only a dense sheet can take. A slab thinner by a fifth moved four dopants' energies at one contact by up to 0.07 eV from the semiconductor's interior and 0.13 eV from the metal's.", "limits": "This is one ordered interface at 0 K, with one dopant atom in each cell. It has no steps, dislocations, vacancies, clusters or second phases, which can dominate a real sample, and nothing tests whether so much of the dopant would dissolve.", "interface": "Calculated figures here are r²SCAN's, unless another method is named. TiSi (FeB type, space group Pnma, with a = 6.51, b = 3.63 and c = 4.99 Å before straining) is laid with its (101) face on Si(001), and its [0 1 0] direction along the semiconductor's [1 −1 0]. The semiconductor has r²SCAN's own lattice, and the contact is strained to fit it, by +6.0% along that direction and −6.1% across it. This orientation was picked because it fits a small cell, and needn't be the one in which a real film grows. The Si ends in a plane of 4 Si, with 2 bonds between those atoms. The next plane has 4 Si and 2 Ti, and the one over it 4 Si and 2 Ti. The bonds from the semiconductor to the contact, up to 1.2 times the sum of the covalent radii, are 8 Si–Ti of 2.70 to 2.83 Å and 2 Si–Si of 2.55 Å. The slab has 30 Å of the semiconductor under 13 Å of the contact. The contact's far face is held on the strained crystal's sites, and is bare. Hydrogen closes every bond of the semiconductor's far face. The learned potential PET-MAD searched over where each crystal ends and how the two lie, with single atoms of Ti and Si added or removed, and r²SCAN relaxed 10 of its lowest structures. The lowest of those was taken. Short anneals with that potential then found no lower arrangement of the same atoms. The search may have missed a lower structure, and kept only abrupt ones, so any mixing or further reaction of the two crystals is left out. The structure wasn't compared with a measured one.", "definitions": "The segregation energy is that of the cell with La on the lowest site found at the interface, less that with it on the lowest found in one side's interior, both in place of Ti. It is negative where the dopant prefers the interface, which reaches from about 2.7 Å under the boundary to 4.0 Å over it. The boundary is the height at which Si, below, meets TiSi. The energies in sites count from that lowest site at the interface. Every cell is neutral and has one dopant, so in an interior too the dopants form a sheet. Its carriers can pass to the other side, 1 to 2 nm away, so that reference isn't a bulk crystal's at a set Fermi level. The shift is the doped cell's barrier for electrons less the clean cell's, from the electrostatic potential at the deep atoms of each side, so that it includes any band bending in the first 1 to 2 nm. The barrier for holes changes by as much the other way. A barrier lies between the Fermi level and a band edge of bulk Si, and is negative where the Fermi level is in that band. La was also tried in place of Si or as an interstitial, with DFT only where the potential put that near the lowest. Sites that replace different atoms are compared at the chemical potentials that the crystals Si and TiSi set.", "warnings": ["Some of these results are doubtful; see the notes after them."], "dopant_density_in_1e14_per_cm2": 1.69, "segregation_energy_eV": {"from the interior of TiSi": {"r2SCAN": -1.38, "HSE06": -1.37}}, "electron_barrier_shift_eV": {"r2SCAN": -0.11, "HSE06": -0.13}, "lowest_site_at_the_interface": {"relaxed_in": "r2SCAN", "place": "the first atomic layer of TiSi", "sort": "in place of Ti", "height_over_the_boundary_A": 0.3, "neighbours": "11 Si at 2.82 to 3.79 Å and 5 Ti at 3.64 to 3.91 Å", "replaces_atom": 101, "moved_off_that_site_A": 0.7, "largest_move_of_another_atom_A": 0.6}, "barriers_eV": {"r2SCAN": {"clean": {"for electrons": 0.44, "for holes": 0.34}, "doped": {"for electrons": 0.33, "for holes": 0.45}}, "HSE06": {"clean": {"for electrons": 0.6, "for holes": 0.56}, "doped": {"for electrons": 0.47, "for holes": 0.69}}}, "at_a_lower_density_in_r2SCAN": {"dopant_density_in_1e14_per_cm2": 0.84, "segregation_energy_eV": {"from the interior of TiSi": -1.44}, "electron_barrier_shift_eV": -0.09, "neighbours_at_the_interface": "13 Si at 2.80 to 4.03 Å and 7 Ti at 3.64 to 4.13 Å"}, "over_all_sorts_of_site_in_r2SCAN": {"lowest_sort": {"at the interface": "in place of Si", "inside TiSi": "in place of Ti"}, "segregation_energy_eV": {"from the interior of TiSi": -1.89}, "electron_barrier_shift_eV": -0.37}, "sites": [{"relaxed_in": "r2SCAN", "place": "the first atomic layer of TiSi", "sort": "in place of Si", "height_over_the_boundary_A": -0.6, "neighbours": "11 Si at 2.70 to 3.76 Å and 4 Ti at 3.13 to 3.90 Å", "replaces_atom": 106, "moved_off_that_site_A": 1.2, "counts_as_the_interface": true, "energy_eV": {"r2SCAN": -0.51, "HSE06": -0.48}, "electron_barrier_shift_eV": {"r2SCAN": -0.37, "HSE06": -0.41}}, {"relaxed_in": "r2SCAN", "place": "the first atomic layer of TiSi", "sort": "in place of Ti", "height_over_the_boundary_A": 0.3, "neighbours": "11 Si at 2.82 to 3.79 Å and 5 Ti at 3.64 to 3.91 Å", "replaces_atom": 101, "moved_off_that_site_A": 0.7, "largest_move_of_another_atom_A": 0.6, "counts_as_the_interface": true, "energy_eV": {"r2SCAN": 0.0, "HSE06": 0.0}, "electron_barrier_shift_eV": {"r2SCAN": -0.11, "HSE06": -0.13}}, {"relaxed_in": "r2SCAN", "place": "the interior of TiSi", "sort": "in place of Ti", "height_over_the_boundary_A": 7.5, "neighbours": "7 Si at 2.71 to 2.98 Å and 10 Ti at 3.18 to 3.85 Å", "replaces_atom": 131, "counts_as_the_interface": false, "energy_eV": {"r2SCAN": 1.38, "HSE06": 1.37}}], "change_in_an_electrons_potential_energy": {"about": "In r²SCAN, with the dopant on that lowest site: the median over the other atoms in slices of 4 Å, against the deep atoms of Si.", "height_over_the_boundary_A": [-30, -27, -22, -18, -14, -10, -6, -2, 2, 6, 10, 13], "eV": [0.0, 0.0, 0.0, 0.0, 0.0, 0.0, -0.01, -0.03, 0.17, 0.12, 0.11, 0.11]}, "structures": {"about": "Cartesian positions in Å, both relaxed in r²SCAN. The doped one has the lowest site at the interface, and began from PET-MAD's relaxed structure. Atoms count from 1.", "cell": [[7.6993, 0.0, 0.0], [0.0, 7.6993, 0.0], [0.0, 0.0, 58.937]], "boundary_z": 38.38, "held_atoms": [1, 2, 9, 10, 17, 18, 25, 26, 33, 34, 35, 36, 37, 38, 39, 40, 143, 144, 146, 147, 148, 149, 154, 155, 157, 158, 159, 160], "clean": ["Si 3.558 3.859 7.873", "Si 3.905 5.785 9.158", "Si 5.826 1.935 10.518", "Si 5.789 3.859 11.877", "Si 0.015 0.010 13.238", "Si 0.017 1.935 14.599", "Si 1.942 5.784 15.960", "Si 1.942 0.009 17.321", "Si 3.558 0.010 7.871", "Si 3.905 1.934 9.159", "Si 5.826 5.784 10.518", "Si 5.789 0.010 11.878", "Si 0.015 3.859 13.238", "Si 0.017 5.784 14.599", "Si 1.942 1.934 15.960", "Si 1.942 3.859 17.322", "Si 7.407 3.860 7.876", "Si 0.057 5.785 9.161", "Si 1.977 1.935 10.519", "Si 1.940 3.860 11.879", "Si 3.865 0.010 13.239", "Si 3.867 1.935 14.600", "Si 5.792 5.784 15.960", "Si 5.792 0.009 17.321", "Si 7.407 0.011 7.877", "Si 0.057 1.935 9.160", "Si 1.977 5.784 10.519", "Si 1.940 0.010 11.879", "Si 3.865 3.859 13.239", "Si 3.867 5.784 14.600", "Si 5.792 1.934 15.960", "Si 5.792 3.859 17.322", "H 2.086 3.859 7.664", "H 4.129 3.859 6.501", "H 2.086 0.010 7.659", "H 4.132 0.010 6.502", "H 0.270 3.860 6.501", "H 5.933 3.861 7.679", "H 5.932 0.012 7.684", "H 0.266 0.010 6.500", "Si 3.867 3.859 18.683", "Si 3.867 5.784 20.044", "Si 5.792 1.933 21.404", "Si 5.792 3.858 22.764", "Si 0.018 0.009 24.129", "Si 0.018 1.936 25.489", "Si 1.943 5.779 26.847", "Si 1.943 0.006 28.202", "Si 3.868 3.860 29.581", "Si 3.867 0.009 18.682", "Si 3.867 1.933 20.043", "Si 5.792 5.784 21.405", "Si 5.792 0.009 22.767", "Si 0.018 3.857 24.124", "Si 0.018 5.780 25.487", "Si 1.943 1.936 26.850", "Si 1.943 3.859 28.217", "Si 3.868 0.005 29.560", "Si 0.018 3.859 18.683", "Si 0.018 5.784 20.044", "Si 1.942 1.933 21.404", "Si 1.942 3.858 22.764", "Si 3.867 0.009 24.129", "Si 3.867 1.936 25.489", "Si 5.792 5.779 26.847", "Si 5.792 0.006 28.202", "Si 0.018 3.860 29.581", "Si 0.018 0.009 18.682", "Si 0.018 1.933 20.043", "Si 1.942 5.784 21.405", "Si 1.942 0.009 22.767", "Si 3.867 3.857 24.124", "Si 3.867 5.780 25.487", "Si 5.792 1.936 26.850", "Si 5.792 3.859 28.217", "Si 0.018 0.005 29.560", "Si 3.868 5.793 30.936", "Si 5.792 1.918 32.286", "Si 5.792 3.852 33.621", "Si 0.018 0.026 35.060", "Si 0.018 1.956 36.416", "Si 1.943 4.908 37.554", "Si 3.868 1.921 30.927", "Si 5.792 5.797 32.298", "Si 5.792 0.013 33.684", "Si 0.018 3.820 34.972", "Si 0.018 5.747 36.340", "Si 1.943 2.476 37.736", "Si 0.018 5.793 30.936", "Si 1.943 1.918 32.286", "Si 1.943 3.851 33.621", "Si 3.868 0.026 35.060", "Si 3.868 1.956 36.416", "Si 5.793 4.908 37.555", "Si 0.018 1.921 30.927", "Si 1.943 5.797 32.299", "Si 1.943 0.013 33.684", "Si 3.868 3.820 34.972", "Si 3.868 5.747 36.341", "Si 5.792 2.475 37.736", "Ti 0.018 6.099 39.031", "Ti 1.943 6.933 41.613", "Ti 1.943 2.291 40.561", "Si 0.018 0.567 40.462", "Si 1.943 4.845 40.227", "Si 1.943 0.226 38.945", "Si 0.018 3.559 39.370", "Ti 0.018 1.436 42.909", "Ti 1.943 5.262 44.535", "Ti 0.018 4.492 41.888", "Si 0.018 3.557 44.438", "Si 1.943 0.146 44.112", "Si 1.943 3.149 42.990", "Si 0.018 6.550 43.343", "Ti 3.868 6.099 39.031", "Ti 5.792 6.933 41.613", "Ti 5.793 2.291 40.560", "Si 3.868 0.567 40.462", "Si 5.793 4.845 40.227", "Si 5.792 0.225 38.945", "Si 3.868 3.559 39.371", "Ti 3.868 1.436 42.909", "Ti 5.793 5.262 44.535", "Ti 3.867 4.492 41.888", "Si 3.868 3.557 44.438", "Si 5.793 0.146 44.111", "Si 5.793 3.149 42.990", "Si 3.868 6.550 43.343", "Ti 1.943 2.208 45.552", "Ti 0.018 4.408 46.861", "Ti 0.018 7.451 45.845", "Si 1.943 6.110 46.969", "Si 0.018 1.820 47.286", "Ti 5.792 2.208 45.552", "Ti 3.868 4.408 46.861", "Ti 3.868 7.451 45.845", "Si 5.793 6.110 46.969", "Si 3.868 1.820 47.286", "Ti 1.943 5.149 49.510", "Ti 1.943 0.538 48.501", "Si 0.018 6.525 48.433", "Si 1.943 3.115 48.041", "Ti 0.018 7.388 50.852", "Ti 1.943 3.520 52.437", "Ti 0.018 2.761 49.760", "Si 0.018 1.816 52.369", "Si 1.943 6.098 52.033", "Si 1.943 1.393 50.919", "Si 0.018 4.810 51.255", "Ti 5.793 5.149 49.510", "Ti 5.793 0.538 48.501", "Si 3.868 6.525 48.433", "Si 5.793 3.115 48.040", "Ti 3.868 7.388 50.852", "Ti 5.793 3.520 52.437", "Ti 3.868 2.761 49.760", "Si 3.868 1.816 52.369", "Si 5.793 6.098 52.033", "Si 5.793 1.393 50.919", "Si 3.868 4.810 51.255"], "doped": ["Si 3.558 3.859 7.609", "Si 3.905 5.785 8.894", "Si 5.826 1.914 10.254", "Si 5.789 3.834 11.615", "Si 0.015 -0.032 12.977", "Si 0.017 1.888 14.339", "Si 1.942 5.721 15.701", "Si 1.942 -0.059 17.062", "Si 3.558 0.010 7.607", "Si 3.905 1.934 8.894", "Si 5.826 5.764 10.255", "Si 5.789 -0.016 11.616", "Si 0.015 3.818 12.976", "Si 0.017 5.737 14.339", "Si 1.942 1.872 15.702", "Si 1.942 3.791 17.064", "Si 7.407 3.860 7.612", "Si 0.057 5.785 8.897", "Si 1.977 1.914 10.255", "Si 1.940 3.834 11.616", "Si 3.865 -0.031 12.978", "Si 3.867 1.888 14.340", "Si 5.792 5.721 15.701", "Si 5.792 -0.059 17.063", "Si 7.407 0.011 7.613", "Si 0.057 1.935 8.896", "Si 1.977 5.764 10.256", "Si 1.940 -0.015 11.617", "Si 3.865 3.818 12.977", "Si 3.867 5.737 14.339", "Si 5.792 1.872 15.702", "Si 5.792 3.791 17.064", "H 2.086 3.859 7.400", "H 4.129 3.859 6.237", "H 2.086 0.010 7.395", "H 4.132 0.010 6.237", "H 0.270 3.860 6.237", "H 5.933 3.861 7.415", "H 5.932 0.012 7.420", "H 0.266 0.010 6.236", "Si 3.867 3.775 18.426", "Si 3.867 5.695 19.789", "Si 5.791 1.827 21.148", "Si 5.791 3.746 22.508", "Si 0.017 -0.116 23.879", "Si 0.018 1.806 25.241", "Si 1.941 5.627 26.591", "Si 1.939 -0.153 27.944", "Si 3.867 3.695 29.343", "Si 3.867 -0.076 18.424", "Si 3.867 1.843 19.786", "Si 5.792 5.680 21.152", "Si 5.792 -0.100 22.516", "Si 0.017 3.728 23.868", "Si 0.018 5.644 25.229", "Si 1.941 1.793 26.606", "Si 1.942 3.713 27.977", "Si 3.867 -0.180 29.293", "Si 0.017 3.775 18.427", "Si 0.017 5.695 19.789", "Si 1.943 1.826 21.148", "Si 1.943 3.746 22.508", "Si 3.867 -0.115 23.880", "Si 3.867 1.807 25.243", "Si 5.794 5.627 26.591", "Si 5.795 -0.153 27.944", "Si 0.018 3.705 29.347", "Si 0.017 -0.075 18.425", "Si 0.017 1.843 19.787", "Si 1.943 5.680 21.152", "Si 1.943 -0.100 22.516", "Si 3.867 3.730 23.870", "Si 3.867 5.647 25.233", "Si 5.793 1.793 26.606", "Si 5.793 3.713 27.977", "Si 0.018 -0.166 29.307", "Si 3.867 5.628 30.705", "Si 5.783 1.709 32.011", "Si 5.765 3.630 33.336", "Si 0.018 -0.183 34.861", "Si 0.018 1.784 36.243", "Si 1.984 4.821 37.307", "Si 3.867 1.725 30.651", "Si 5.788 5.628 32.081", "Si 5.785 -0.149 33.479", "Si 0.018 3.509 34.620", "Si 0.018 5.395 35.940", "Si 1.910 2.451 37.578", "Si 0.018 5.636 30.714", "Si 1.951 1.709 32.011", "Si 1.970 3.630 33.336", "Si 3.867 -0.107 34.874", "Si 3.868 1.822 36.279", "Si 5.751 4.821 37.307", "Si 0.018 1.746 30.668", "Si 1.947 5.628 32.081", "Si 1.950 -0.150 33.479", "Si 3.867 3.617 34.725", "Si 3.867 5.556 36.046", "Si 5.825 2.451 37.578", "La 0.018 6.671 38.552", "Ti 2.026 6.950 41.569", "Ti 1.835 2.311 40.472", "Si 0.018 0.627 40.832", "Si 1.945 4.884 40.107", "Si 2.549 0.437 38.812", "Si 0.018 3.676 39.218", "Ti 0.018 1.533 43.069", "Ti 1.927 5.317 44.519", "Ti 0.018 4.539 41.831", "Si 0.018 3.642 44.454", "Si 1.949 0.173 44.115", "Si 1.942 3.207 42.954", "Si 0.018 6.614 43.270", "Ti 3.867 6.024 38.818", "Ti 5.709 6.950 41.570", "Ti 5.900 2.311 40.472", "Si 3.868 0.765 40.669", "Si 5.790 4.884 40.107", "Si 5.186 0.437 38.811", "Si 3.868 3.531 39.302", "Ti 3.868 1.490 43.020", "Ti 5.808 5.317 44.519", "Ti 3.868 4.518 41.836", "Si 3.868 3.637 44.433", "Si 5.786 0.173 44.115", "Si 5.794 3.207 42.953", "Si 3.868 6.573 43.347", "Ti 1.952 2.262 45.536", "Ti 0.018 4.442 46.873", "Ti 0.018 7.473 45.833", "Si 1.943 6.138 46.961", "Si 0.018 1.848 47.271", "Ti 5.783 2.262 45.536", "Ti 3.868 4.438 46.865", "Ti 3.868 7.476 45.848", "Si 5.793 6.138 46.961", "Si 3.868 1.848 47.281", "Ti 1.942 5.171 49.507", "Ti 1.942 0.562 48.495", "Si 0.018 6.550 48.429", "Si 1.943 3.137 48.038", "Ti 0.018 7.388 50.852", "Ti 1.943 3.520 52.437", "Ti 0.018 2.765 49.758", "Si 0.018 1.816 52.369", "Si 1.943 6.098 52.034", "Si 1.943 1.393 50.920", "Si 0.018 4.810 51.255", "Ti 5.794 5.171 49.507", "Ti 5.793 0.562 48.495", "Si 3.868 6.549 48.431", "Si 5.792 3.137 48.038", "Ti 3.868 7.388 50.852", "Ti 5.793 3.520 52.437", "Ti 3.868 2.766 49.758", "Si 3.868 1.816 52.369", "Si 5.793 6.098 52.034", "Si 5.793 1.393 50.920", "Si 3.868 4.810 51.255"]}, "notes_on_the_results": {"warnings": ["At the interface r²SCAN puts La 0.51 eV lower in place of Si, so the main values aren't those of its lowest site."]}, "run_times": ["r²SCAN relaxation in our DFT code, 24 runs (160 to 320 atoms): 176 to 626 s each on 16 vCPUs (AMD EPYC, Intel Xeon).", "search of the dopant's sites with the learned potential PET-MAD (160 atoms): 399 s on 16 vCPUs (Intel Xeon).", "r²SCAN single point in our DFT code, 17 runs (2 to 320 atoms): 3 to 633 s each on 16 vCPUs (AMD EPYC).", "HSE06 single point in our DFT code, 8 runs (160 atoms): 274 to 511 s each on 32 vCPUs (AMD EPYC).", "HSE06 single point in our DFT code (2 atoms): 7 s on 16 vCPUs (AMD EPYC).", "HSE06 single point in our DFT code (8 atoms): 61 s on 16 vCPUs (AMD EPYC).", "r²SCAN band edges of a bulk crystal in our DFT code, 2 runs (2 atoms): 5 s each on 16 vCPUs (AMD EPYC).", "HSE06 band edges of a bulk crystal in our DFT code (2 atoms): 7 s on 16 vCPUs (AMD EPYC)."]}